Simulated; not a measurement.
{"title": "Later ligand exchange, on amorphous SiO₂ with 4.1 OH per nm²: first AlH₃(NMe₃) binds at O–H and loses H as H₂; and in this step the grafted group loses H as H₂ to another O–H", "sort": "later ligand exchange", "process": "Steps of this sort occur in a precursor's half-cycle of atomic layer deposition. These molecules and this surface are one of many combinations that were calculated for comparison, and need not be a working process.", "equation": "O–H* + O–AlH₂(NMe₃)* → (O)₂AlH(NMe₃)* + H₂", "notation": "A star marks what is bound to the surface. The atoms before a grafted atom count the surface's hydrogens that its ligands have taken, and it may be bonded to more. NMe₃ is trimethylamine.", "surface": "amorphous SiO₂ with 4.1 OH per nm², carrying the product of O–H* + AlH₃(NMe₃) → O–AlH₂(NMe₃)* + H₂. Its Al atom is bonded to one O of the face's own", "molecules": ["AlH₃(NMe₃), trihydrido(trimethylamine)aluminium", "H₂, hydrogen"], "series": [{"series": "on several surfaces: first AlH₃(NMe₃) binds at X–H and loses H as H₂; and in this step the grafted group loses H as H₂ to another X–H", "what_changes": "the surface", "here": "amorphous SiO₂ with 4.1 OH per nm²"}, {"series": "on amorphous SiO₂ with 4.1 OH per nm²: first a precursor of Al binds at O–H and loses H as H₂; and in this step the grafted group loses H as H₂ to another O–H", "what_changes": "the rest of the precursor", "here": "AlH₃(NMe₃)"}], "method": {"slab": "The slab was cut from a glass that the learned potential PET-MAD-S 1.6 quenched from the melt, and that r²SCAN+rVV10 relaxed to zero stress. Its lower part is held, and the cut bonds there are capped with H or OH. That potential chose which silanols to condense, and annealed the top, and r²SCAN+rVV10 then chose among several forms. This is one patch of 1.5 nm² of one glass, whose sites differ from each other and from other patches'. It has strained small rings, and hollows about 5 Å deep. The first exchange was kept to silanols with another Si's within 3.2 Å, so that a second is in reach. For this record DFT relaxed all but the 34 held atoms of the slab's 116 (AlSi₂₉C₃H₂₂NO₆₀), in a periodic cell of 12.05 by 12.04 Å at 91° (1.45 nm²) that is 27.5 Å high. Any DFT that went into making the slab beforehand, as for its lattice constants, was done in our DFT code, another plane-wave PAW code.", "dft": "Plane-wave PAW DFT in VASP 6.6.1, with a cutoff of 500 eV, the Γ point alone, Gaussian smearing of 0.01 eV and a dipole correction. Each gas is one molecule in a box, at the same cutoff. The PAW datasets are VASP's Al, C_GW_new, H_GW, N_GW_new, O_GW_new and Si, whose projectors are applied in real space on slabs. Structures were converged on r²SCAN+rVV10's own forces, to 0.03 eV/Å unless a doubt says otherwise, by our optimiser, in which a learned potential only chooses the next point. Each energy is then a single point from a fresh start, with its total moment held at a whole number. Where a closed shell on a slab had orbitals that polarise easily, or a narrow gap, a start with opposed moments was tried too, and a triplet if that won, if the gap was narrow or, in r²SCAN+rVV10, if one atom had filled and empty levels close together. A molecule with a small gap was tried at other total moments. Other methods began from r²SCAN+rVV10's moments, and on a slab kept an open shell's total. The lowest state is given, and that search can miss a lower one. The values in HSE06-D3(BJ), rev-vdW-DF2 and RPBE are such single points on r²SCAN+rVV10's structures, and not those methods' own minima or saddles. RPBE has no dispersion term, so can put a state that dispersion binds, as it does a large adsorbed molecule, far too high. Short launches in RPBE start each run, seed its spins, and print the charges of r²SCAN+rVV10's orbitals, which they then hold still. Their energies and forces, of which VASP can warn, aren't used.", "search": "Paths were searched with the potential PET-MAD (PET-MAD-S 1.6, learned from r²SCAN without spin), with D3(BJ) added. From 10 choices of reacting atoms it relaxed 216 poses with the bonds half made, tried to climb from 32 of them to saddles, and drove the bonds from 20 other starts, and found 42 paths, repeats included. The choices were of these sorts: at an OH bonded to one Si, with that group's own hydrogen; at an OH bonded to one Si, with the proton of a neighbour, an OH bonded to one Si. A second learned potential made 182 further searches for saddles. 8 of the lowest paths were then tried in DFT. The record gives one that runs downhill from the gas if there is one, and otherwise the lowest, preferring those without side reactions. Each saddle has a negative curvature in DFT, and was followed down on both sides. A lower path, or another reaction altogether, may exist.", "zero_point_terms": "They are harmonic, from the vibrations of 11 atoms at and around the reacting bonds, with all the others held. Each is for r²SCAN+rVV10's own states, and needn't suit a method whose value is between others. DFT's are from central differences of 0.03 Å, which soften the turning of an X–H, so that a free H₂'s or HF's reads up to about 200i cm⁻¹. "}, "known_errors": ["This sort of step missed our check against measurements. Against 4 measured apparent activation energies, of silanes with silica's OH and of water with Al–CH₃, with zero-point terms added, r²SCAN+rVV10 was off by 0.27 eV on average (31% of their mean size), and too low in 2. On the same structures the error was 0.26 eV (30%) in HSE06-D3(BJ), 0.28 eV (33%) in rev-vdW-DF2, 0.48 eV (56%) in RPBE. Of 5 differences over 0.3 eV between those cases, r²SCAN+rVV10 had the right sign in 3, and was off by 0.45 eV (55%) on average. One reference was measured in supercritical CO₂, and one is our slope through two measured rates. No barrier of a metal precursor, or on a nitride, was checked. As a rough test of energies, one molecule's ligand exchanges in r²SCAN+rVV10 released this share of a whole cycle's measured heat, which includes the film's condensation: 72% for Al₂O₃. These checks, and any counts of repeated searches, are from calculations in our DFT code, another code. On our DFT code's structures for 81 cases, VASP's barriers and energies differed from that code's by a mean 0.016 eV in r²SCAN+rVV10 (1.4% of their mean size), by 0.009 eV or less in HSE06-D3(BJ) and RPBE (under 1%), and by 0.031 eV in rev-vdW-DF2 (3%). In the 38 quickest of 64 cases that were repeated whole, r²SCAN+rVV10's values differed by a median 0.013 eV (1%). But three of those searches ended with another path or site, and had values up to fourfold, or 1.5 eV, apart.", "In 97 random steps of this kind, searched with one potential, a second search with twice the tries found a path more than 0.1 eV lower, or one with no barrier, in 16, where barriers averaged 0.9 eV. Three slower ones hadn't ended, and neither search can find a mechanism that wasn't among its routes.", "In our DFT code, a finer k-mesh moved barriers and reaction energies by under 0.01 eV on average (under 1%), and by 0.17 eV at most.", "Energies are electronic ones, extrapolated to no smearing, with no zero-point, thermal or entropy terms and no spin–orbit coupling. They hold for this slab and coverage, and the slab's size wasn't varied for this case."], "doubts": ["Some of these results are doubtful; see the notes after them."], "reacting_bonds": {"site_and_mechanism": "at an OH bonded to one Si, with the proton of a neighbour, an OH bonded to one Si", "bonds_to_form": ["H99–H103", "Al101–O96"], "bonds_to_break": ["O98–H99", "Al101–H103"], "pairs_that_the_search_drew_together": ["H97–O98"], "bonds_free_to_break_or_stay": ["O96–H97"]}, "outcome": "One saddle was found on the path.", "values": [{"quantity": "barrier", "definition": "The energy of the saddle less that of the surface before the step. The path itself starts 0.16 eV above the latter, and no barrier between those two was calculated.", "eV": {"r²SCAN+rVV10": 0.51, "HSE06-D3(BJ)": 0.71, "rev-vdW-DF2": 0.55, "RPBE": 0.6}, "agreement": "The slab's 3 methods with dispersion span 0.20 eV, or 39% of r²SCAN+rVV10's value.", "zero_point_term_to_add_eV": {"r²SCAN+rVV10": -0.14}}, {"quantity": "reverse barrier", "definition": "The energy of the saddle less that of the path's end.", "eV": {"r²SCAN+rVV10": 0.97, "HSE06-D3(BJ)": 0.93, "rev-vdW-DF2": 0.91, "RPBE": 0.7}, "agreement": "The slab's 3 methods with dispersion span 0.06 eV, or 6% of r²SCAN+rVV10's value.", "zero_point_term_to_add_eV": {"r²SCAN+rVV10": -0.05}}, {"quantity": "reaction energy", "definition": "The energy of the products apart less that of the surface before the step. It's negative where the step releases energy. The surface after was relaxed from this path's end, and may not be in its lowest form.", "eV": {"r²SCAN+rVV10": -0.52, "HSE06-D3(BJ)": -0.32, "rev-vdW-DF2": -0.47, "RPBE": -0.55}, "agreement": "The slab's 3 methods with dispersion agree on the sign, and span 0.20 eV, or 38% of r²SCAN+rVV10's value. RPBE, without dispersion, has the same sign as r²SCAN+rVV10.", "zero_point_term_to_add_eV": {"r²SCAN+rVV10": -0.2}}, {"quantity": "reaction energy to the lowest product found", "definition": "The same equation's energy, to the lowest product of a separate search over sites and conformers, which a learned potential proposed and DFT relaxed. No path to that product was calculated. This case's series take this value. Its route or site, before it relaxed: at an OH bonded to one Si, with that group's own hydrogen. In it O96 is bonded to Si72 and Al101; Al101 is bonded to H103, O100, O96 and N105.", "eV": {"r²SCAN+rVV10": -0.99, "HSE06-D3(BJ)": -0.79, "rev-vdW-DF2": -0.9, "RPBE": -0.96}, "agreement": "The slab's 3 methods with dispersion agree on the sign, and span 0.20 eV, or 20% of r²SCAN+rVV10's value. RPBE, without dispersion, has the same sign as r²SCAN+rVV10."}, {"quantity": "reaction energy before anything leaves", "definition": "The energy of the path's end less that of the surface before the step.", "eV": {"r²SCAN+rVV10": -0.45, "HSE06-D3(BJ)": -0.23, "rev-vdW-DF2": -0.36, "RPBE": -0.1}, "agreement": "The slab's 3 methods with dispersion agree on the sign, and span 0.22 eV, or 49% of r²SCAN+rVV10's value. RPBE, without dispersion, has the same sign as r²SCAN+rVV10.", "zero_point_term_to_add_eV": {"r²SCAN+rVV10": -0.09}}, {"quantity": "desorption energy of what leaves", "definition": "The energy of the products apart less that of the path's end. It includes the surface's relaxation afterwards, and no barrier to it was searched for.", "eV": {"r²SCAN+rVV10": -0.07, "HSE06-D3(BJ)": -0.1, "rev-vdW-DF2": -0.11, "RPBE": -0.45}, "agreement": "The slab's 3 methods with dispersion agree on the sign, and span 0.04 eV. RPBE, without dispersion, has the same sign as r²SCAN+rVV10.", "zero_point_term_to_add_eV": {"r²SCAN+rVV10": -0.11}}], "rate_constants": {"about": "log₁₀ of rates in s⁻¹ over one saddle at one site, by harmonic transition-state theory. Each takes its method's energies, and r²SCAN+rVV10's quantum vibrations of the atoms that the zero-point terms cover, with those under 50 cm⁻¹ raised to that. The spread is that of the methods with dispersion. It isn't the whole error, since tunnelling, other paths, anharmonic motion and the other atoms' entropy are left out. None is given where a barrier is too low for the theory, or from a molecule that the method binds by under 3kT. They haven't been checked against measurements, and aren't rates of growth or etching.", "tables": [{"of": "From the surface before the step over the saddle.", "rates": [{"celsius": 100, "log10_per_second": {"r²SCAN+rVV10": 7.4, "HSE06-D3(BJ)": 4.8, "rev-vdW-DF2": 6.9, "RPBE": 6.2}, "spread_in_decades": 2.6}, {"celsius": 200, "log10_per_second": {"r²SCAN+rVV10": 8.4, "HSE06-D3(BJ)": 6.4, "rev-vdW-DF2": 8.0, "RPBE": 7.5}, "spread_in_decades": 2.0}, {"celsius": 300, "log10_per_second": {"r²SCAN+rVV10": 9.1, "HSE06-D3(BJ)": 7.4, "rev-vdW-DF2": 8.7, "RPBE": 8.3}, "spread_in_decades": 1.7}, {"celsius": 400, "log10_per_second": {"r²SCAN+rVV10": 9.5, "HSE06-D3(BJ)": 8.1, "rev-vdW-DF2": 9.2, "RPBE": 8.9}, "spread_in_decades": 1.4}]}]}, "notes": ["HSE06-D3(BJ)'s exact exchange is on VASP's coarser grid (PRECFOCK = Fast). "], "states": {"about": "All of these are r²SCAN+rVV10's, unless a key names another method. An atom's number is its place in the cell, and a bonded neighbour is any atom within about 1.3 times the sum of the covalent radii, which at a saddle can be a mere contact. Energies count from the surface before the step, with any arriving gas far away. An imaginary wavenumber is from DFT's curvature along a direction that the optimiser's model gave, so its size is roughly a lower limit. Stiff vibrations are the harmonic ones above 1300 cm⁻¹, of the atoms around the reacting bonds alone. A slab's gap and edges are those of the whole thin slab at its k-points, surface states and underside included, so they aren't the material's own. Where a molecule has no bound empty level, its LUMO is a state of its box. The dipole is the whole cell's, and is positive where its positive end is on top. Bader's charges are from VASP's smooth valence density, in basins that critic2 found, and in tests lay up to 0.23 e from those of our DFT code (about 6% of Si's, and 10% of H's). ", "in_order": [{"state": "the surface before the step", "is": "a minimum", "energy_eV": 0.0, "lengths_Å": {"H99–H103": 3.86, "Al101–O96": 3.89, "O98–H99": 0.98, "Al101–H103": 1.61, "H97–O98": 3.01, "O96–H97": 0.97}, "stiff_vibrations_per_cm": [1835, 1922, 3434, 3584], "bonded_neighbours_Å": {"O96": "H97 0.97, Si72 1.63", "H97": "O96 0.97", "O98": "H99 0.98, Si74 1.60", "H99": "O98 0.98", "Al101": "H102 1.58, H103 1.61, O100 1.75, N105 2.00", "H103": "Al101 1.61"}, "bader_charges_e": {"O96": -1.49, "H97": 0.69, "O98": -1.51, "H99": 0.7, "Al101": 2.32, "H103": -0.72}, "gap_eV": {"r²SCAN+rVV10": 5.48, "HSE06-D3(BJ)": 6.29}, "band_edges_from_the_vacuum_eV": {"r²SCAN+rVV10": {"highest_filled": -7.3, "lowest_empty": -1.81}, "HSE06-D3(BJ)": {"highest_filled": -7.88, "lowest_empty": -1.58}}, "dipole_e_Å": -0.42}, {"state": "the path's start", "is": "a minimum", "energy_eV": 0.16, "lengths_Å": {"H99–H103": 1.42, "Al101–O96": 2.18, "O98–H99": 1.0, "Al101–H103": 1.63, "H97–O98": 1.72, "O96–H97": 0.99}}, {"state": "the saddle", "is": "a saddle", "energy_eV": 0.51, "lengths_Å": {"H99–H103": 0.92, "Al101–O96": 1.93, "O98–H99": 1.33, "Al101–H103": 1.77, "H97–O98": 1.24, "O96–H97": 1.17}, "angles_deg": {"O98–H99–H103": 171, "Al101–H103–H99": 110, "H103–Al101–O96": 87, "H97–O96–Al101": 106}, "imaginary_wavenumber_per_cm": 922, "stiff_vibrations_per_cm": [1487, 1663, 1889, 2301], "bonded_neighbours_Å": {"O96": "H97 1.17, Si72 1.63, Al101 1.93", "H97": "O96 1.17, O98 1.24", "O98": "H97 1.24, Si74 1.61", "H99": "H103 0.92", "Al101": "H102 1.59, H103 1.77, O100 1.75, O96 1.93, N105 2.11", "H103": "H99 0.92, Al101 1.77"}, "bader_charges_e": {"O96": -1.57, "H97": 0.67, "O98": -1.43, "H99": 0.42, "Al101": 2.38, "H103": -0.5}, "gap_eV": {"r²SCAN+rVV10": 5.35, "HSE06-D3(BJ)": 6.17}, "dipole_e_Å": 0.09}, {"state": "the path's end", "is": "a minimum", "energy_eV": -0.45, "lengths_Å": {"H99–H103": 0.74, "Al101–O96": 1.77, "O98–H99": 3.38, "Al101–H103": 3.22, "H97–O98": 0.99, "O96–H97": 1.66}, "stiff_vibrations_per_cm": [1918, 3213, 4362], "bonded_neighbours_Å": {"O96": "Si72 1.62, Al101 1.77", "H97": "O98 0.99", "O98": "H97 0.99, Si74 1.60", "H99": "H103 0.74", "Al101": "H102 1.58, O100 1.75, O96 1.77, N105 1.98", "H103": "H99 0.74"}, "bader_charges_e": {"O96": -1.61, "H97": 0.71, "O98": -1.52, "H99": 0.0, "Al101": 2.38, "H103": 0.0}, "gap_eV": {"r²SCAN+rVV10": 5.72, "HSE06-D3(BJ)": 6.55}, "dipole_e_Å": 0.19}, {"state": "the surface after the step", "is": "a minimum", "lengths_Å": {"Al101–O96": 1.77, "H97–O98": 0.99, "O96–H97": 1.64}, "stiff_vibrations_per_cm": [1918, 3210], "bonded_neighbours_Å": {"O96": "Si72 1.62, Al101 1.77", "H97": "O98 0.99", "O98": "H97 0.99, Si74 1.60", "Al101": "H102 1.58, O100 1.75, O96 1.77, N105 1.97"}, "bader_charges_e": {"O96": -1.61, "H97": 0.71, "O98": -1.52, "Al101": 2.38}, "gap_eV": {"r²SCAN+rVV10": 5.71, "HSE06-D3(BJ)": 6.54}, "band_edges_from_the_vacuum_eV": {"r²SCAN+rVV10": {"highest_filled": -6.77, "lowest_empty": -1.05}, "HSE06-D3(BJ)": {"highest_filled": -7.4, "lowest_empty": -0.86}}, "dipole_e_Å": 0.2}, {"state": "the leaving gas", "is": "a molecule of H₂", "lengths_Å": {"H99–H103": 0.74}, "stiff_vibrations_per_cm": [4377], "bonded_neighbours_Å": {"H99": "H103 0.74", "H103": "H99 0.74"}, "bader_charges_e": {"H99": 0.03, "H103": -0.03}, "homo_lumo_gap_eV": {"r²SCAN+rVV10": 10.87, "HSE06-D3(BJ)": 11.46}}]}, "structures": {"about": "Positions in Å of the reacting groups and the atoms that hold them, with the vacuum along +z. The slab is periodic in its plane, so two bonded atoms may be printed a cell apart. The minima and saddles are r²SCAN+rVV10's.", "the path's start": "Si72 8.27 6.49 14.72; Si74 7.44 1.83 14.85; O96 8.49 5.15 15.63; H97 7.83 4.43 15.67; O98 7.43 2.82 16.12; H99 8.29 2.87 16.63; O100 11.20 5.39 15.87; Al101 10.07 4.81 17.08; H102 9.41 5.84 18.11; H103 9.59 3.25 17.06; N105 11.64 4.30 18.36", "the saddle": "Si72 8.27 6.42 14.72; Si74 7.44 1.89 14.83; O96 8.51 5.08 15.61; H97 7.86 4.11 15.69; O98 7.54 2.96 16.02; H99 8.70 3.03 16.67; O100 11.18 5.44 15.91; Al101 9.88 4.94 16.97; H102 9.18 5.84 18.07; H103 9.52 3.20 17.03; N105 11.31 4.26 18.37", "the path's end": "Si72 8.22 6.60 14.78; Si74 7.45 1.93 14.83; O96 8.34 5.39 15.85; H97 7.65 3.88 15.90; O98 7.43 2.93 16.08; H99 9.65 4.21 13.89; O100 11.12 5.66 16.13; Al101 9.63 5.61 17.05; H102 9.35 6.77 18.10; H103 10.24 4.05 14.31; N105 9.91 4.07 18.25"}, "notes_on_the_results": {"doubts": ["The products apart lie below the path's end, so the surface or the molecule has rearranged, and the desorption energy is no plain binding energy."]}, "run_times": ["search for the lowest product with the learned potential PET-MAD and D3(BJ), 2 runs (116 to 118 atoms): 456 to 486 s each on 16 vCPUs (Intel Xeon).", "first guesses at the step's saddles with the learned potential PET-MAD and D3(BJ), 2 runs (116 to 118 atoms): 466 to 500 s each on 16 vCPUs (AMD EPYC, Intel Xeon).", "relaxations with a learned potential, and not DFT, 2 runs (114 to 116 atoms): 22 to 48 s each on one shared H100.", "checks of the proposed structures with the learned potential PET-MAD and D3(BJ), 3 runs (116 to 118 atoms): 35 to 126 s each on 8 vCPUs (AMD EPYC, Intel Xeon).", "r²SCAN+rVV10 relaxation in VASP, with the learned potential PET-MAD choosing the steps, 11 runs (101 to 116 atoms): 256 to 714 s each on 32 vCPUs (AMD EPYC, Intel Xeon).", "r²SCAN+rVV10 single point in VASP, after a rough start in RPBE, 14 runs (101 to 116 atoms): 206 to 387 s each on 32 vCPUs (AMD EPYC, Intel Xeon).", "r²SCAN+rVV10 relaxation of a molecule in VASP, with the learned potential PET-MAD choosing the steps, 2 runs (2 to 17 atoms): 42 to 1,296 s each on 8 vCPUs (AMD EPYC).", "r²SCAN+rVV10 single point of a molecule in VASP, after a rough start in RPBE, 2 runs (2 to 17 atoms): 82 to 135 s each on 8 vCPUs (AMD EPYC).", "search for the step's paths with the learned potential PET-MAD and D3(BJ) (116 atoms): 3,689 s on 16 vCPUs (AMD EPYC).", "searches for saddles and their ends with a learned potential, and not DFT, 3 runs (116 atoms): 27 to 94 s each on one shared H100.", "turning groups about their bonds, with no energies: 2 s on 4 vCPUs (AMD EPYC).", "r²SCAN+rVV10 search for saddles and their ends in VASP, with the learned potential PET-MAD choosing the steps (116 atoms): 10,277 s on 32 vCPUs (AMD EPYC).", "rev-vdW-DF2 single point in VASP, after a rough start in RPBE, 5 runs (114 to 116 atoms): 172 to 213 s each on 16 vCPUs (Intel Xeon).", "RPBE single point in VASP, after a rough start in RPBE, 5 runs (114 to 116 atoms): 136 to 154 s each on 16 vCPUs (Intel Xeon).", "HSE06-D3(BJ) single point in VASP, after a rough start in RPBE, 5 runs (114 to 116 atoms): 365 to 740 s each on 32 vCPUs (AMD EPYC, Intel Xeon).", "rev-vdW-DF2 single point of a molecule in VASP, after a rough start in RPBE (2 atoms): 35 s on 8 vCPUs (Intel Xeon).", "RPBE single point of a molecule in VASP, after a rough start in RPBE (2 atoms): 19 s on 8 vCPUs (AMD EPYC).", "HSE06-D3(BJ) single point of a molecule in VASP, after a rough start in RPBE (2 atoms): 28 s on 8 vCPUs (AMD EPYC).", "r²SCAN+rVV10 force constants by finite differences in VASP, 4 runs (114 to 116 atoms): 3,710 to 5,590 s each on 32 vCPUs (AMD EPYC, Intel Xeon).", "r²SCAN+rVV10 force constants by finite differences in VASP (2 atoms): 231 s on 8 vCPUs (Intel Xeon)."]}